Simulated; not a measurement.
{"formula": "Sc6RhBi2", "space_group": "P-62m", "property": "magnetic ordering temperature, exchange couplings and magnons", "method": {"name": "r²SCAN linear response, with a classical Monte Carlo", "program": "The DFT code and UppASD 6.0.2"}, "notes": ["The spins are turned slightly, with all the electrons free to relax, and the energy is mapped on E = −Σ J e·e over pairs of unit vectors, so a positive J favours parallel spins.", "The Curie–Weiss temperature is much rougher than an ordering temperature, and can have the wrong sign where couplings compete.", "A coupling's neighbours are the number of such pairs that an atom of its first site has, on average.", "An element's sites are numbered as they come in the structure.", "The values leave out spin–orbit coupling."], "caution": "Some of these results are doubtful; see the notes after them.", "values": {"curie_temperature_K": 184, "mean_field_temperature_K": 250, "curie_weiss_temperature_K": 250, "model_keeps_the_order": true, "magnon_bandwidth_meV": 197, "mean_spins_with_what_they_induce_μB": {"Sc1": 1.09}, "chief_couplings": [{"pair": "Sc1–Sc1", "distance_Å": 3.96, "neighbours": 2, "J_meV": 14.2}, {"pair": "Sc1–Sc1", "distance_Å": 4.18, "neighbours": 4, "J_meV": 4.8}, {"pair": "Sc1–Sc1", "distance_Å": 5.28, "neighbours": 2, "J_meV": -3.6}, {"pair": "Sc1–Sc1", "distance_Å": 5.76, "neighbours": 8, "J_meV": 2.1}, {"pair": "Sc1–Sc1", "distance_Å": 7.82, "neighbours": 2, "J_meV": -0.4}, {"pair": "Sc1–Sc1", "distance_Å": 7.82, "neighbours": 4, "J_meV": 0.26}, {"pair": "Sc1–Sc1", "distance_Å": 8.26, "neighbours": 2, "J_meV": 0.8}, {"pair": "Sc1–Sc1", "distance_Å": 8.76, "neighbours": 4, "J_meV": 1.2}, {"pair": "Sc1–Sc1", "distance_Å": 8.76, "neighbours": 8, "J_meV": -0.2}]}, "structure": {"cell": {"a": 7.816, "c": 3.955}, "sites": [["Sc", "3f", 0.39, 0, 0], ["Sc", "3g", 0.7646, 0, 0.5], ["Rh", "1a", 0, 0, 0], ["Bi", "2d", "1/3", "2/3", 0.5]], "relaxed_in": "r²SCAN", "starting_structure": "a calculated one from the Open Quantum Materials Database"}, "ground_state": {"method": "r²SCAN", "program": "dft", "energy_above_hull_meV_per_atom": 10, "magnetic_order": "ferromagnetic"}, "repeats": [{"of": "the spins' linear response", "report": ["It gave no result. No other code that we have gives this response for a metal."]}], "notes_on_the_results": {"notes": ["In this calculation it is a metal. The moments on Sc2 (0.43 μB), Rh (0.17 μB) and Bi (0.13 μB) count as induced, and not as spins. Induced moments are by Hirshfeld's partitioning.", "All of one atom's couplings add up to: Sc1 +64.7 meV. The model fades them out between 12 and 24 Å, and each sum is of the faded ones, though the chief couplings are given whole.", "In the model this order is stable against every small turn, so no spiral, canting or other order lies lower.", "Moments this small change their size as they turn, which the model leaves out, so the temperatures may be wrong by a factor of two or more.", "The magnons are from linear spin-wave theory without anisotropy, and the stiffness D of ħω = Dq² is 347 meV Å². That is an exchange stiffness A of 2.2 pJ/m. But the long waves depend too much on distant couplings for that to be given as a value. The higher magnons would be broadened by the electrons' spin flips. The model holds these small moments at a fixed size, so its magnons may be far off.", "The response is on a k-mesh of 637 points, with a smearing of 0.1 eV.", "A metal's distant couplings converge slowly. In our test on 142 metals of up to 16 atoms, by the force theorem, a k-mesh 1.5 times as fine, with the couplings faded out by 36 Å, changed the mean-field temperature by a median 1%. It changed those stiffnesses and magnon speeds that we would give as values by a median 3%, and one in ten by over 14%, and it reversed the order's stability against small turns in 9 of the metals.", "The remaining notes are on the crystal's structure and ground state.", "DFT often gives a metal weak moments that the real one lacks, so this one's may not be real."]}, "run_times": {"this_property": ["r²SCAN single point (9 atoms, 112 k-points, spin-polarised, light settings): 24 s on 4 vCPUs (Intel Xeon).", "r²SCAN single point with exchange couplings (9 atoms, 637 k-points, spin-polarised): 22 min on 16 vCPUs (Intel Xeon).", "UppASD, classical Heisenberg Monte Carlo temperature scan with the model's ground state and spin waves (3 spins and 1,260 couplings per cell, supercells of some thousands of spins): 7.0 min on 2 vCPUs (AMD EPYC).", "Together these used 6.2 vCPU-hours."]}}